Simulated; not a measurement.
{"formula": "CuC5N2H5I", "space_group": "P-1", "property": "band gap under pressure", "method": {"name": "r²SCAN+rVV10, from cells of slightly less and more volume with the shape and atoms relaxed, at 0 K", "program": "dft", "known_error": "In our tests of r²SCAN on nine mostly stiff crystals without moments, the gap's dE/d ln V was on average 1.0 eV from the measured one and its dE/dP 7 meV per GPa, though a soft crystal's error per GPa can be many times that."}, "notes": ["Its molecules, chains or layers are only weakly bound to one another, so the modulus, and any slope per GPa, is rough.", "The slopes leave out spin–orbit coupling, which can change them.", "The remaining notes are on the crystal's structure and ground state.", "r²SCAN binds monovalent Cu in halides too weakly against divalent Cu and the metal, by 0.3 to 0.5 eV for each Cu atom in our tests against measurement. So it makes the real CuCl, CuBr and CuI unstable, and halides with less Cu too stable.", "r²SCAN+rVV10 puts Cu's and Ag's filled d levels too high, so such a compound's gap is typically 0.6 to 1.1 eV too narrow, and can close."], "values": {"gap_slope_with_pressure_meV_per_GPa": -68.6, "gap_slope_with_log_volume_eV": 1.11, "least_direct_gap_slope_with_log_volume_eV": 1.11, "hydrostatic_bulk_modulus_GPa": 16.1}, "structure": {"cell": {"a": 4.14, "b": 7.679, "c": 10.501, "alpha": 88.56, "beta": 87.9, "gamma": 79.14}, "sites": [["Cu", "2i", 0.1881, 0.3786, 0.0613], ["C", "2i", 0.1332, 0.5621, 0.6574], ["C", "2i", 0.133, 0.2782, 0.3353], ["C", "2i", 0.3871, 0.0118, 0.6752], ["C", "2i", 0.455, 0.0465, 0.4393], ["C", "2i", 0.4823, 0.912, 0.783], ["N", "2i", 0.2139, 0.19, 0.4434], ["N", "2i", 0.2814, 0.2345, 0.2202], ["H", "2i", 0.0286, 0.4452, 0.6376], ["H", "2i", 0.1956, 0.1287, 0.6798], ["H", "2i", 0.2609, 0.5363, 0.7469], ["H", "2i", 0.3054, 0.5787, 0.579], ["H", "2i", 0.3652, 0.9472, 0.8752], ["I", "2i", 0.2355, 0.7144, 0.0854]], "relaxed_in": "r²SCAN+rVV10", "starting_structure": "a measured one from the Crystallography Open Database"}, "ground_state": {"method": "r²SCAN+rVV10", "program": "dft", "energy_above_hull_meV_per_atom": 195, "band_gap_eV": 0.74, "band_gap_with_spin_orbit_eV": 0.68, "magnetic_order": "none"}, "notes_on_the_results": {"notes": ["With 2% less and more volume (steps of 0.02 in ln V), and the shape and atoms relaxed, the pressure changes by +0.35 and −0.29 GPa, which is a bulk modulus of 16.1 GPa. Each 1% of volume changes a by 0.40%, b by 0.58% and c by 0.07%, and the angles too.", "The r²SCAN+rVV10 gap changes by −23 meV when squeezed and by +21 meV when stretched, so dE/d ln V is 1.11 eV and dE/dP is −68.6 meV per GPa.", "The gap stays direct, so the least direct gap has nearly the same slope."]}, "run_times": {"this_property": ["r²SCAN+rVV10 relaxation in a fixed cell, 11 runs (28 atoms, 132 k-points): from 18 s (1 step) to 67 s (10 steps) on 16 vCPUs (AMD EPYC), summing to 7.7 min.", "r²SCAN+rVV10 single point with band energies, 3 runs (28 atoms, 72 k-points): from 12 s (bands at 36 k-points) to 15 s (bands at 61 k-points) on 16 vCPUs (AMD EPYC), summing to 40 s.", "Together these used 2.2 vCPU-hours."]}}